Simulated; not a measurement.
{"formula": "PtSi", "space_group": "P4/nmm", "property": "relaxed structure and formation energy", "method": {"name": "r²SCAN", "program": "our DFT code", "known_error": "On alloys and other crystals with few anions or none in our tests, it missed measured formation enthalpies by 0.05 eV per atom and volumes by 1.5% on average. Its competing phases and elements may have used one too. Put on one zero, their energies agreed within 0.13 meV per atom in nine of ten, but about one magnetic run in fifty ended in another state."}, "notes": ["A learned potential took the relaxation's first steps, and DFT finished it. No distortion of lower symmetry was looked for, except any that an order of spins or orbitals brings, so the crystal may be unstable against one.", "The values with spin–orbit coupling rest on a further run, with no atom moved. All the others leave it out. In our tests on six compounds, our DFT code and VASP differed by 0.01 eV per atom on average in the coupling's effect on the formation energy.", "The hull is built from a list of measured and predicted phases of these elements, in the same method. Most of those were relaxed by a learned potential and then loosely by DFT, which in a few left the potential's cell as it was.", "In our tests the cohesive energies of 22 transition metals missed by 0.4 eV per atom on average, and a compound carries its elements' errors in proportion.", "The states at the Fermi level are averaged over about 0.1 eV.", "The formation energy is relative to fcc Pt and diamond Si."], "values": {"formation_energy_eV_per_atom": -0.618, "energy_above_hull_meV_per_atom": 71, "cohesive_energy_eV_per_atom": 5.79, "band_gap_eV": 0.0, "states_at_fermi_level_per_eV_per_atom": 0.12, "unenhanced_sommerfeld_coefficient_mJ_per_K2_per_mol_of_atoms": 0.27, "density_g_per_cm3": 12.76, "volume_Å3_per_atom": 14.52, "magnetic_order": "none", "formation_energy_with_spin_orbit_eV_per_atom": -0.59, "band_gap_with_spin_orbit_eV": 0.0, "states_at_fermi_level_with_spin_orbit_per_eV_per_atom": 0.11, "dimensions_of_bonding": 3, "is_polar": false, "nearest_neighbours_Å": {"Pt–Si": 2.41}, "neighbours": {"Pt": "6 Si (1 at 2.41, 1 at 2.52 and 4 at 2.54 Å) and 4 Pt at 3.00 Å", "Si": "6 Pt (1 at 2.41, 1 at 2.52 and 4 at 2.54 Å) [octahedron, angles 73 to 107°]"}, "shortest_distances_of_other_pairs_Å": {"Si–Si": 2.93}, "lowest_mixture_of_other_formulas": [{"formula": "Pt6Si5", "space_group": "P2_1/m", "share_of_atoms": 0.688, "formation_energy_eV_per_atom": -0.713, "structure_is_from": "the Materials Project"}, {"formula": "Pt2Si3", "space_group": "Pnma", "share_of_atoms": 0.312, "formation_energy_eV_per_atom": -0.538, "structure_is_by_analogy": true}], "energy_above_that_mixture_meV_per_atom": 40}, "measured": ["Measured on PtSi (phase not stated): band gap 0 eV (metallic, no gap).", "Measured on PtSi (B31, Pnma): band gap 0 eV (a metal, no gap).", "Measured on PtSi (Pnma): density 12.4 g/cm³ (300 K).", "Measured on PtSi (orthorhombic, Pnma): density 12.4 g/cm³ (298 K).", "Measured on SiPt (Pnma): formation enthalpy -120 kJ/mol, or -0.62 eV/atom (298.15 K).", "Measured on SiPt (Pnma): formation enthalpy -120 kJ/mol (298.15 K).", "Measured on SiPt (Pnma): volume 14.95 Å³/atom (diffraction).", "Measured on SiPt (Pnma): volume 14.79 Å³/atom (diffraction)."], "structure": {"origin_choice": 2, "cell": {"a": 3.43, "c": 4.937}, "sites": [["Pt", "2c", 0.25, 0.25, 0.1783], ["Si", "2c", 0.25, 0.25, 0.6674]], "relaxed_in": "r²SCAN", "before_relaxation": {"source": "a calculated one from the Alexandria database", "space_group": "P4/nmm", "origin_choice": 2, "cell": {"a": 3.436, "c": 5.005}, "sites": [["Pt", "2c", 0.25, 0.25, 0.1788], ["Si", "2c", 0.25, 0.25, 0.6666]]}}, "notes_on_the_results": {"notes": ["The crystal lies 71 meV per atom above another structure of this formula, a measured one (COD 2106969) in space group Pnma. That structure has a formation energy of −0.690 eV per atom and 15.1 Å³ per atom, and is listed with 8 atoms in its primitive cell. On its own mesh of k-points, that structure's gap is zero in r²SCAN.", "No lower state came from starting with parallel spins."]}, "run_times": {"relaxation_and_ground_state": ["The learned potential PET-MAD, first guess at the structure, which DFT may not use (4 atoms): 17 s on 4 vCPUs (AMD EPYC).", "Our DFT code, r²SCAN single point, 4 runs (4 atoms): from 3 s (150 k-points, spin-polarised) to 13 s (500 k-points, spin-polarised, light settings) on 4 vCPUs, summing to 26 s.", "Our DFT code, r²SCAN relaxation (4 atoms, 640 k-points, 6 steps): 4 s on 4 vCPUs (AMD EPYC).", "Our DFT code, r²SCAN relaxation (4 atoms, 3,528 k-points, 6 steps): 9 s on 16 vCPUs (AMD EPYC).", "Our DFT code, r²SCAN single point with band energies (4 atoms, 720 k-points, bands at 333 k-points): 5 s on 4 vCPUs (AMD EPYC).", "Our DFT code, r²SCAN single point with density of states (4 atoms, 2,744 k-points): 16 s on 4 vCPUs (Intel Xeon).", "Our DFT code, r²SCAN+SOC single point with density of states (4 atoms, 2,744 k-points): 10 s on 16 vCPUs (AMD EPYC).", "Together these used 9.6 vCPU-minutes."]}}